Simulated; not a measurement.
{"property": "hyperfine couplings of a paramagnetic defect, as ESR and ENDOR would see them", "host": "hexagonal La₂O₃", "formula": "La2O3", "defect": "N on a site of O next to N on a site of O", "symbol": "N_O–N_O", "charge": 2, "spin_S": "1", "lies_on": "site 1 of O's 2 kinds (6 La at a mean 2.73 Å in the crystal) and site 2 of O's 2 kinds (4 La at a mean 2.39 Å in the crystal)", "method": "Every coupling is calculated by DFT, and not measured, in the plane-wave PAW program VASP 6.6.1 (a patched build), with the tensors as in Szász, Hornos, Marsman and Gali (Phys. Rev. B 88, 075202). Each is under its method's name: the screened hybrid HSE06; DD-PBE0, an unscreened hybrid with a share of 1/ε∞ = 0.225 of exact exchange (with ε∞ from r²SCAN in our DFT code); the meta-GGA r²SCAN; or the GGA PBEsol. With less exact exchange a trapped carrier tends to spread further. The cell has 120 sites, on r²SCAN's lattice from our DFT code, with the Γ point alone, a cutoff of 400 eV and the PAW files La_GW, N and O. The starting structure and the spin came from an earlier search over sites, shapes and spins, in r²SCAN and HSE06 in our DFT code. HSE06 relaxed it at that spin, aiming at forces under 0.05 eV/Å. Each method was then made self-consistent at that one structure and spin, from HSE06's orbitals. The contact term includes VASP's perturbative term for the core's polarisation at N and O, which VASP finds with a GGA's potential in every method. It leaves out the frozen core's polarisation at La. No quadrupole coupling is given for La, as the field gradient there depends too much on the PAW file or on spin–orbit coupling. The calculation is scalar-relativistic, with no spin–orbit coupling, and so has no g shift and no orbital term. It has no vibrations either. Nuclear spins, moments and abundances are from EasySpin's table, after Stone (IAEA INDC(NDS)-0658 and 0650).", "lab_check": "For nuclei other than transition-metal guests' own, the method passed its check against 73 measured couplings of 45 centres: HSE06's median error in a coupling's size was 7%, with 65 within 30%. DD-PBE0's was 7%, r²SCAN's 10% and PBEsol's 19%. HSE06's median error in 16 measured quadrupole couplings' sizes was 8%, and 58 of 71 centres had the point group of their source's model. Signs weren't checked, and many of the measured values were read from abstracts or from others' tables. Another 8 measured centres have no finished calculation.", "known_error": "In tests in HSE06 on a few centres, the largest coupling of the atom with the most spin changed by up to 7% in a cell twice as large (5 centres, in SiC, AlN, Si₃N₄ and HfO₂), by up to 3% with a higher cutoff and finer grids (9 centres), and by under 1% when relaxed further (10). In the first two of those tests, weaker couplings changed by up to 11% and 6%. All of those were at the Γ point. For five more centres in smaller cells of InGaZnO₄, In₂O₃ and ZnO, three of them at a mean-value point, the higher cutoff and finer grids changed none by over 4%. In narrower gaps the spin reaches further, and the errors are larger: for Se⁺ in Si, in PBEsol, 512 sites on a mesh changed the nearest Si's coupling by about 20%, and a weaker one by over a factor of two. Each PAW file was tested on a few small radicals or free ions, against all-electron X2C in PySCF in the same functional, with the coupling's operator by our own code. Each isotope below has VASP's error in a for the worst test with s-like spin, and for the worst with pure p or d spin, whose a comes from polarisation alone, where there was such a test. Those errors are percentages of the all-electron HSE06 value, and a positive one lies on the side away from zero. With p or d spin, much of r²SCAN's and PBEsol's difference from HSE06 in a is this error in the core's treatment, so b and the atoms' spins compare the functionals more fairly. The field gradients weren't tested in that way. Quadrupole couplings of B, Zn, Ga, Ge and In may be somewhat off. Searching 61 defects again, with three times the random moves, found a lower state at 7 of their 183 stable charges (4%).", "definitions": "Couplings are for H = S·A·I, with the state's whole spin S, and include the sign of the isotope's magnetic moment. The isotropic part a is the contact term. The axial part b is half of the dipolar principal value of largest size, so an axial tensor has a + 2b along its axis and a − b across it. At g = 2, 28.0 MHz splits a line by 1 mT. Vzz is the electric field gradient's principal value of largest size, and η is |Vxx − Vyy|/|Vzz|. In the methods other than HSE06, b and Vzz are from the principal values whose axes lie nearest to HSE06's. An atom's spin is the net spin, in electrons, of all the space that is nearer to it than to any other atom, so a vacancy's is shared among its neighbours. The parts by angular momentum are those within its PAW sphere, which misses much of a diffuse orbital and can take in some of a neighbour's. Places are in Å from the defect's middle. They and the axes are in the Cartesian frame of the primitive cell below. A small v is a vacancy.", "notes": ["A list of an atom's neighbours stops at twelve, so more can lie within its range of lengths."], "structure_in_HSE06": {"in_words": "One N lies between the sites, with 1 N at 1.26 Å and 3 La at 2.46 to 2.61 Å. One N lies on a 6-fold site of O, with 1 N at 1.26 Å, 6 La at 2.69 to 3.08 Å and 5 O at 2.97 to 3.17 Å. A 4-fold site of O is empty, 2.12 Å from the N and 3.35 Å from the N. Those two atoms are 1.26 Å apart.", "atoms_as_element_x_y_z_spin": ["N 0.09 0.07 0.30 0.81", "N 1.03 0.57 0.98 0.85", "La -1.25 1.93 -0.60 0.05", "La 1.04 -2.03 -0.59 0.05", "La -3.19 -1.82 -0.51 0.00", "O -2.90 -1.66 -2.86 0.00", "La -1.17 -0.70 2.45 0.03", "La -1.11 -0.62 -3.97 0.00", "La 2.89 -0.64 2.49 0.03", "La 2.86 1.65 -0.69 0.03", "La 0.88 2.82 2.48 0.03", "O 0.72 -1.76 -2.94 0.00", "O -1.17 1.53 -2.94 0.00", "O 2.80 1.62 3.12 0.00", "O -1.12 -2.85 0.71 0.01", "O -3.07 0.48 0.72 0.01", "O -1.11 1.61 3.01 0.01", "O 0.87 -1.78 3.03 0.01", "O 2.84 -0.66 -1.28 0.01", "O 0.85 2.80 -1.27 0.01", "O 4.77 0.50 0.93 0.00", "O 2.84 3.88 0.92 0.00"]}, "spin_on_all_atoms_by_element": {"HSE06": {"La": 0.23, "N": 1.65, "O": 0.12}, "DD-PBE0": {"La": 0.23, "N": 1.65, "O": 0.12}, "r²SCAN": {"La": 0.26, "N": 1.61, "O": 0.14}, "PBEsol": {"La": 0.31, "N": 1.53, "O": 0.17}}, "isotopes": {"¹⁴N": {"I": "1", "γ/2π_MHz/T": 3.078, "Q_barn": 0.02044, "natural_abundance_percent": 99.632, "tests_on_radicals": {"with s-like spin": {"all_electron_a_in_HSE06_MHz": 127, "VASP's_error_percent": {"HSE06": 2, "r²SCAN": 13, "PBEsol": 5}}, "with pure p spin": {"all_electron_a_in_HSE06_MHz": 26.2, "VASP's_error_percent": {"HSE06": 6, "r²SCAN": 67, "PBEsol": 22}}, "VASP's_error_in_b_in_HSE06_percent": 3}}, "¹³⁹La": {"I": "7/2", "γ/2π_MHz/T": 6.061, "Q_barn": 0.2, "natural_abundance_percent": 99.91, "tests_on_radicals": {"with pure d spin": "none", "with s-like spin": {"all_electron_a_in_HSE06_MHz": 2920, "VASP's_error_percent": {"HSE06": -8, "r²SCAN": -11, "PBEsol": -17}}, "VASP's_error_in_b_in_HSE06_percent": -2}}, "¹⁷O": {"I": "5/2", "γ/2π_MHz/T": -5.774, "Q_barn": -0.0256, "natural_abundance_percent": 0.038, "tests_on_radicals": {"with s-like spin": {"all_electron_a_in_HSE06_MHz": -275, "VASP's_error_percent": {"HSE06": 3, "r²SCAN": 15, "PBEsol": 6}}, "with pure p spin": {"all_electron_a_in_HSE06_MHz": -58.8, "VASP's_error_percent": {"HSE06": 5, "r²SCAN": 69, "PBEsol": 19}}, "VASP's_error_in_b_in_HSE06_percent": 2}}}, "about_the_shells": "No symmetry was imposed on the runs. The approximate point group has those of the crystal's operations that keep the nearby atoms within 0.07 Å (0.2 Å in a flexible network, if its bonds match), and the main spins and their couplings within 15%, in HSE06 or on a mesh if one was run. Spins and tensors are averaged over it, since the supercell and its k-point often have less symmetry than the defect. Where they split like nuclei by more than that, the group found is too low. A shell is the nuclei of one element that lie about as far from the defect's middle and whose principal values match within about 5% of the largest, by symmetry or by chance. Its values are their mean, and its place, neighbours and axis are those of one of them. Only the defect's own atoms, those with the most spin and the most strongly coupled are given, and none that lies nearly as close to the defect's image in the next cell. The values are for one frozen structure, whose spin can be gathered on fewer atoms than ESR finds. A real centre that hops or tunnels between like distortions shows their average, and one on another of the host's sites may differ.", "approximate_point_group": "Cs", "shells": [{"nucleus": "¹⁴N", "count": 1, "role": "the defect's own", "place_Å": "0.09 0.07 0.30", "from_the_nearest_atom_with_the_most_spin_Å": 1.26, "neighbours": "1 N at 1.26 Å and 3 La at 2.46 to 2.61 Å", "spin_on_each_atom": {"HSE06": 0.809, "DD-PBE0": 0.806, "r²SCAN": 0.788, "PBEsol": 0.752}, "spin_in_its_sphere_in_HSE06": {"s": 0.015, "p": 0.497}, "isotropic_a_MHz": {"HSE06": 8.44, "DD-PBE0": 7.71, "r²SCAN": 17.2, "PBEsol": 3.68}, "core's_part_of_a_in_HSE06_MHz": -20.4, "axial_b_MHz": {"HSE06": -10.5, "DD-PBE0": -10.5, "r²SCAN": -10.4, "PBEsol": -9.35}, "principal_values_in_HSE06_MHz": [20.7, 17.2, -12.6], "axis_of_b_in_HSE06": "0.73 0.42 0.53", "quadrupole_coupling_eQVzz/h_MHz": {"HSE06": -0.5, "DD-PBE0": -0.51, "r²SCAN": -0.55, "PBEsol": -0.49}, "η_in_HSE06": 0.91}, {"nucleus": "¹⁴N", "count": 1, "role": "the defect's own and the one with the most spin in HSE06", "place_Å": "1.03 0.57 0.98", "neighbours": "1 N at 1.26 Å and 6 La at 2.69 to 3.08 Å", "spin_on_each_atom": {"HSE06": 0.845, "DD-PBE0": 0.841, "r²SCAN": 0.819, "PBEsol": 0.775}, "spin_in_its_sphere_in_HSE06": {"s": 0.015, "p": 0.504}, "isotropic_a_MHz": {"HSE06": 8.32, "DD-PBE0": 7.65, "r²SCAN": 17.5, "PBEsol": 3.41}, "core's_part_of_a_in_HSE06_MHz": -20.6, "axial_b_MHz": {"HSE06": -10.7, "DD-PBE0": -10.6, "r²SCAN": -10.5, "PBEsol": -9.28}, "principal_values_in_HSE06_MHz": [19.6, 18.4, -13.0], "axis_of_b_in_HSE06": "0.73 0.42 0.54", "quadrupole_coupling_eQVzz/h_MHz": {"HSE06": 0.19, "DD-PBE0": 0.2, "r²SCAN": 0.28, "PBEsol": 0.08}, "η_in_HSE06": 0.18}, {"nucleus": "¹³⁹La", "count": 2, "place_Å": "1.04 -2.03 -0.59", "from_the_nearest_atom_with_the_most_spin_Å": 3.04, "neighbours": "5 O at 2.28 to 2.66 Å and 2 N at 2.47 to 3.04 Å", "spin_on_each_atom": {"HSE06": 0.047, "DD-PBE0": 0.048, "r²SCAN": 0.053, "PBEsol": 0.062}, "spin_in_its_sphere_in_HSE06": {"s": 0.002, "p": 0.006, "d": 0.021, "f": 0.011}, "isotropic_a_MHz": {"HSE06": 34.4, "DD-PBE0": 34.2, "r²SCAN": 38.6, "PBEsol": 34.1}, "axial_b_MHz": {"HSE06": 7.86, "DD-PBE0": 7.89, "r²SCAN": 7.89, "PBEsol": 8.38}, "principal_values_in_HSE06_MHz": [50.1, 28.0, 25.1], "axis_of_b_in_HSE06": "-0.48 0.88 0.04"}, {"nucleus": "¹³⁹La", "count": 2, "place_Å": "0.88 2.82 2.48", "from_the_nearest_atom_with_the_most_spin_Å": 2.7, "neighbours": "6 O at 2.31 to 2.86 Å and 1 N at 2.70 Å", "spin_on_each_atom": {"HSE06": 0.033, "DD-PBE0": 0.034, "r²SCAN": 0.037, "PBEsol": 0.044}, "spin_in_its_sphere_in_HSE06": {"s": 0.002, "p": 0.006, "d": 0.01, "f": 0.006}, "isotropic_a_MHz": {"HSE06": 34.0, "DD-PBE0": 33.9, "r²SCAN": 37.3, "PBEsol": 34.4}, "axial_b_MHz": {"HSE06": 7.09, "DD-PBE0": 7.16, "r²SCAN": 7.1, "PBEsol": 7.55}, "principal_values_in_HSE06_MHz": [48.2, 28.2, 25.7], "axis_of_b_in_HSE06": "-0.01 0.80 0.60"}, {"nucleus": "¹³⁹La", "count": 1, "place_Å": "2.86 1.65 -0.69", "from_the_nearest_atom_with_the_most_spin_Å": 2.7, "neighbours": "6 O at 2.31 to 2.75 Å and 1 N at 2.70 Å", "spin_on_each_atom": {"HSE06": 0.029, "DD-PBE0": 0.029, "r²SCAN": 0.032, "PBEsol": 0.037}, "spin_in_its_sphere_in_HSE06": {"s": 0.002, "p": 0.006, "d": 0.009, "f": 0.005}, "isotropic_a_MHz": {"HSE06": 31.5, "DD-PBE0": 31.3, "r²SCAN": 33.7, "PBEsol": 30.5}, "axial_b_MHz": {"HSE06": 7.09, "DD-PBE0": 7.16, "r²SCAN": 7.17, "PBEsol": 7.52}, "principal_values_in_HSE06_MHz": [45.7, 24.5, 24.3], "axis_of_b_in_HSE06": "-0.61 -0.35 0.72"}, {"nucleus": "¹³⁹La", "count": 1, "place_Å": "-1.17 -0.70 2.45", "from_the_nearest_atom_with_the_most_spin_Å": 2.93, "neighbours": "6 O at 2.32 to 2.83 Å and 2 N at 2.61 to 2.93 Å", "spin_on_each_atom": {"HSE06": 0.032, "DD-PBE0": 0.033, "r²SCAN": 0.037, "PBEsol": 0.045}, "spin_in_its_sphere_in_HSE06": {"p": 0.003, "d": 0.012, "f": 0.008}, "isotropic_a_MHz": {"HSE06": 0.8, "DD-PBE0": 0.81, "r²SCAN": 3.18, "PBEsol": 3.31}, "axial_b_MHz": {"HSE06": 5.1, "DD-PBE0": 5.13, "r²SCAN": 5.03, "PBEsol": 5.08}, "principal_values_in_HSE06_MHz": [11.0, -5.46, -3.15], "axis_of_b_in_HSE06": "0.04 0.02 1.00"}, {"nucleus": "¹⁷O", "count": 2, "place_Å": "2.84 -0.66 -1.28", "from_the_nearest_atom_with_the_most_spin_Å": 3.15, "neighbours": "4 La at 2.36 to 2.42 Å", "spin_on_each_atom": {"HSE06": 0.014, "DD-PBE0": 0.014, "r²SCAN": 0.016, "PBEsol": 0.019}, "spin_in_its_sphere_in_HSE06": {"p": 0.009}, "isotropic_a_MHz": {"HSE06": -1.35, "DD-PBE0": -1.33, "r²SCAN": -1.73, "PBEsol": -1.13}, "core's_part_of_a_in_HSE06_MHz": 0.78, "axial_b_MHz": {"HSE06": -0.76, "DD-PBE0": -0.77, "r²SCAN": -0.83, "PBEsol": -0.86}, "principal_values_in_HSE06_MHz": [-2.88, -1.01, -0.16], "axis_of_b_in_HSE06": "-0.46 0.09 0.88", "quadrupole_coupling_eQVzz/h_MHz": {"HSE06": 0.49, "DD-PBE0": 0.48, "r²SCAN": 0.45, "PBEsol": 0.47}, "η_in_HSE06": 0.99}, {"nucleus": "¹⁷O", "count": 2, "place_Å": "-3.07 0.48 0.72", "from_the_nearest_atom_with_the_most_spin_Å": 4.11, "neighbours": "6 La at 2.61 to 2.88 Å", "spin_on_each_atom": {"HSE06": 0.009, "DD-PBE0": 0.009, "r²SCAN": 0.009, "PBEsol": 0.011}, "spin_in_its_sphere_in_HSE06": {"p": 0.005}, "isotropic_a_MHz": {"HSE06": -0.87, "DD-PBE0": -0.85, "r²SCAN": -1.02, "PBEsol": -0.62}, "core's_part_of_a_in_HSE06_MHz": 0.41, "axial_b_MHz": {"HSE06": -0.66, "DD-PBE0": -0.66, "r²SCAN": -0.71, "PBEsol": -0.71}, "principal_values_in_HSE06_MHz": [-2.18, -0.28, -0.15], "axis_of_b_in_HSE06": "0.99 -0.11 -0.02", "quadrupole_coupling_eQVzz/h_MHz": {"HSE06": 0.6, "DD-PBE0": 0.59, "r²SCAN": 0.54, "PBEsol": 0.51}, "η_in_HSE06": 0.67}], "zero_field_splitting": {"about": "It's for H = D(Sz² − S(S+1)/3) + E(Sx² − Sy²), and has only the electrons' magnetic dipole interaction, in one spin-polarised determinant. That leaves out spin–orbit coupling, which matters beside heavier atoms, or where two spins share one atom or a diatomic. It isn't corrected for spin contamination, which can change it by tens of per cent. A D or an E under about 150 MHz can be wholly the supercell's, and where E is near D/3, D's sign means little. Unless symmetry makes it zero, a small E beside a large D is rough, and is given only as a bound. It missed its check against 8 measured centres in diamond, SiC and h-BN: HSE06's median error in D's size was 42%, with 6 too large, and PBEsol's was 23%.", "D_MHz": {"HSE06": 19618, "DD-PBE0": 19336, "r²SCAN": 19221, "PBEsol": 15229}, "size_of_E_MHz": {"HSE06": "under 240", "DD-PBE0": "under 230", "r²SCAN": "under 210", "PBEsol": "under 160"}, "axis_in_HSE06": "0.73 0.42 0.53"}, "agreement_between_methods": {"about": "Each is against HSE06. The overlap is 1 − Σ|s − s′|/Σ(|s| + |s′|) over all atoms, and is 1 where their spins are the same. The counts and the mean are over the shells above that have a principal value of 5 MHz or more in HSE06, and the mean is of the changes' sizes, in the principal value whose axis lies nearest to that of HSE06's largest. DD-PBE0 has nearly HSE06's share of exact exchange in this host, so their agreement is little test.", "DD-PBE0": {"overlap_of_the_atoms'_spins": 1.0, "shells_with_the_same_sign_of_a": "6 of 6", "same_strongest_shell": true, "mean_change_in_the_largest_principal_value_percent": 1}, "r²SCAN": {"overlap_of_the_atoms'_spins": 0.98, "shells_with_the_same_sign_of_a": "6 of 6", "same_strongest_shell": true, "mean_change_in_the_largest_principal_value_percent": 22}, "PBEsol": {"overlap_of_the_atoms'_spins": 0.94, "shells_with_the_same_sign_of_a": "6 of 6", "same_strongest_shell": true, "mean_change_in_the_largest_principal_value_percent": 15}}, "host_crystal": {"space_group": "P-3m1", "primitive_cell_Å": ["3.9352 0.0000 0.0000", "-1.9676 3.4080 0.0000", "0.0000 0.0000 6.1270"], "supercell_matrix": [[2, 4, 0], [2, -2, 0], [-1, -2, -2]], "nearest_image_Å": 13.6}, "run_times": ["a rough start in PBEsol or PBEsol+U, an HSE06 relaxation, and the couplings in HSE06 and then in the three other methods, in VASP (120 atoms): 11,518 s on 16 vCPUs (Intel Xeon)."]}